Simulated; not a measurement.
{"material": "amorphous Si₇₉B₂₁ oxide", "nominal_atomic_percent": {"B": 7.25, "O": 65.46, "Si": 27.29}, "how_its_cells_were_made": "The learned potential PET-MAD-S 1.6 cooled 6 melts of about 100 atoms (starting temperature 4300 to 4500 K) at 120 K/ps, with its pressure corrected to DFT's, to 45% of their starting temperature, and then to 300 K in a few ps. VASP, in r²SCAN+rVV10 without spin, then relaxed each glass's atoms and volume at 0 K. Springs kept the hot anions from pairing. So fast a quench leaves more disorder than a real glass has, and the composition may really crystallise or unmix.", "cell": "Number 2 of 6. One cell's values scatter about the glass's.", "atoms_in_the_cell": {"B": 6, "O": 63, "Si": 27}, "structure": {"method": "A learned potential's quench, last relaxed in r²SCAN+rVV10 by our DFT code.", "cubic_cell_side_angstrom": 11.252, "positions_angstrom": {"B": [[0.93, 11.17, 0.33], [3.62, 2.57, 10.02], [3.61, 4.65, 5.85], [7.58, 10.33, 8.24], [10.86, 8.42, 3.44], [8.47, 8.38, 4.04]], "O": [[8.8, 2.63, 7.81], [9.8, 8.55, 4.31], [6.28, 9.51, 2.15], [0.45, 1.21, 0.26], [0.6, 4.54, 3.69], [0.76, 5.84, 7.38], [7.85, 9.07, 7.75], [6.63, 7.03, 8.92], [0.01, 6.05, 10.11], [0.12, 8.4, 8.44], [9.2, 4.86, 3.12], [10.79, 3.56, 10.85], [5.27, 8.72, 7.51], [2.14, 10.88, 11.0], [11.18, 3.49, 7.22], [4.06, 10.61, 9.1], [6.88, 6.95, 6.33], [4.78, 5.33, 6.02], [2.86, 4.27, 6.93], [5.46, 11.18, 4.12], [2.7, 10.58, 4.37], [0.19, 0.13, 4.27], [7.31, 4.16, 9.42], [10.16, 2.66, 4.34], [2.91, 1.64, 9.3], [6.87, 5.46, 1.96], [4.71, 3.21, 9.46], [4.89, 8.94, 4.49], [3.09, 6.17, 8.72], [7.09, 10.98, 0.14], [6.92, 5.11, 4.47], [10.12, 5.16, 5.51], [1.46, 10.79, 8.52], [10.69, 7.98, 2.16], [9.11, 1.45, 10.99], [2.39, 3.08, 2.49], [2.66, 8.57, 7.96], [1.42, 2.33, 4.88], [4.16, 10.82, 6.46], [0.97, 9.7, 6.23], [1.6, 4.15, 9.29], [1.71, 4.8, 0.58], [0.17, 10.24, 1.0], [6.74, 1.67, 9.82], [7.6, 9.39, 4.38], [7.05, 4.34, 6.88], [5.6, 5.96, 11.05], [4.42, 8.02, 10.04], [1.81, 7.88, 10.33], [8.01, 7.26, 3.42], [10.87, 1.6, 9.07], [3.15, 4.36, 4.6], [10.39, 8.34, 10.81], [8.43, 10.95, 9.11], [4.22, 4.75, 1.62], [6.17, 3.49, 0.4], [9.35, 5.21, 7.98], [0.84, 8.86, 3.79], [8.82, 9.49, 1.3], [6.81, 8.35, 11.15], [3.28, 2.77, 0.07], [10.67, 1.15, 6.45], [6.39, 10.96, 7.94]], "Si": [[11.22, 1.57, 4.97], [6.38, 5.45, 5.93], [3.05, 7.68, 9.27], [10.66, 5.01, 7.03], [0.71, 4.66, 10.56], [7.87, 0.65, 10.32], [2.92, 3.87, 1.18], [6.22, 3.16, 10.07], [0.25, 7.65, 9.9], [6.14, 9.72, 3.74], [4.93, 10.28, 7.78], [5.87, 7.35, 10.31], [1.9, 3.57, 3.94], [10.36, 2.17, 7.66], [2.08, 5.09, 8.06], [10.34, 9.04, 0.99], [10.6, 1.97, 10.62], [10.32, 4.29, 4.14], [8.13, 4.11, 8.03], [2.64, 0.06, 9.5], [7.25, 9.56, 0.87], [7.79, 5.67, 3.24], [5.71, 4.92, 1.0], [4.21, 10.41, 4.9], [6.69, 7.94, 7.59], [1.25, 9.37, 7.77], [1.18, 10.15, 4.69]]}}, "density": {"method": "The volume that VASP's r²SCAN+rVV10 gave after the learned potential's quench.", "known_error": "It was 4% from the measured density (root mean square) in 45 oxide glasses and dense films.", "g_per_cm3": 2.13}, "thermal_conductivity": {"method": "Calculated by the harmonic theory of Allen and Feldman, in r²SCAN+rVV10 without spin, by our plane-wave PAW DFT code. That relaxed the cell's atoms again at its volume, to 0.003 eV/Å, and found its force constants by perturbation theory, at 500 eV and Γ. They were interpolated to 4×4×4 wavevectors, with the long-ranged forces of the Born charges. A mode's diffusivity sums its couplings to the others by the heat flux, and we gave that sum's delta function a Gaussian's standard deviation of 1.7 meV, which is four spacings of the lower half of the modes. The modes have Bose–Einstein statistics, and the structure is frozen at every temperature. Anharmonicity, the long free paths of sound waves, any electrons' heat and a film's interfaces are left out.", "known_error": "It usually reads low, and it failed its check on films. For about 55 bulk oxide glasses at room temperature, it gave a median 0.8 of the measured value, and 0.65 to 1.1 for eight in ten. About a quarter of those were measured as diffusivities, which we multiplied by our own heat capacities. For 19 oxide and nitride films the median was 0.8 too, but that range was 0.5 to 1.6, and it predicted the changes between one laboratory's films no better than assuming none. In–Zn and In–Ga–Zn oxides read 0.45 to 0.75, and no oxide of Hf or Zr could be checked. Other temperatures are nearly unchecked, and the cold values can be much lower still, as Si₃N₄'s was at 100 K.", "at_300_k_w_per_m_k": 0.79, "along_x_y_and_z_at_300_k_w_per_m_k": [0.862, 0.684, 0.823], "by_temperature_w_per_m_k": {"100 K": 0.381, "150 K": 0.533, "200 K": 0.644, "250 K": 0.726, "300 K": 0.79, "400 K": 0.879, "500 K": 0.937, "600 K": 0.975}}, "dielectric_response": {"method": "Perturbation theory in r²SCAN+rVV10 by our DFT code, on a shifted 2×2×2 mesh, with the ions' part from the harmonic modes at Γ. One soft mode can dominate that part in a cell.", "known_error": "These weren't themselves checked against measurements. In 356 oxide cells both constants were a median 2% above those of a method in VASP, whose static constant erred by about 25% against measured oxides. That one was 1.6 to 1.8 times too high for five of nine films with much La or Zr, and only 0.4 to 0.6 of the four highest measured constants, those of Nb₂O₅, SrTa₂O₆, LaLuO₃ and a bismuth borate.", "electronic_dielectric_constant": 2.11, "static_dielectric_constant": 3.58, "mean_born_charges_e": {"B": 2.24, "O": -1.56, "Si": 3.15}}, "run_times": ["r²SCAN+rVV10 relaxation, perturbation theory with a field and Allen–Feldman sums in our DFT code (96 atoms): 416 s on 16 vCPUs (AMD EPYC)."]}